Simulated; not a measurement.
{"formula": "Ba2Pt4InGa3", "space_group": "P-4m2", "property": "electric field gradients and quadrupole couplings", "method": {"name": "r²SCAN", "program": "dft", "known_error": "These runs use's own PAW data, which differ from the ground state's."}, "notes": ["The gradients are for atoms at rest. Vzz is the tensor's principal value of largest size. A coupling is the size of eQVzz/h, for the isotope's tabulated quadrupole moment Q (Stone, IAEA, INDC(NDS)-0833, 2021). A site's number counts its element's sites in the structure's order.", "Spin–orbit coupling is left out, which can move the gradients at and beside Pt and In. In our tests it moved some heavy elements' by next to nothing, and Bi's in Bi₂Se₃ by over half."], "caution": "Some of these results are doubtful; see the notes after them.", "values": {"sites": {"Ba": {"Vzz_1e21_V_per_m2": 1.53, "asymmetry": 0.43, "isotope": "137Ba", "quadrupole_coupling_size_MHz": 8.74, "highest_NQR_line_MHz": 4.5}, "Pt1": {"Vzz_1e21_V_per_m2": 23.5, "asymmetry": 0.0, "Vzz_axis": "along c"}, "Pt2": {"Vzz_1e21_V_per_m2": 23.3, "asymmetry": 0.0, "Vzz_axis": "along c"}, "Pt3": {"Vzz_1e21_V_per_m2": -16.0, "asymmetry": 0.03, "Vzz_axis": "along c (towards a neighbouring Ga)"}, "In": {"Vzz_1e21_V_per_m2": -0.66, "asymmetry": 0.0, "isotope": "115In", "quadrupole_coupling_size_MHz": 12.3, "highest_NQR_line_MHz": 2.06}, "Ga1": {"Vzz_1e21_V_per_m2": -0.98, "asymmetry": 0.0, "isotope": "69Ga", "quadrupole_coupling_size_MHz": 4.05, "highest_NQR_line_MHz": 2.03}, "Ga2": {"Vzz_1e21_V_per_m2": -3.46, "asymmetry": 0.02, "isotope": "69Ga", "quadrupole_coupling_size_MHz": 14.3, "highest_NQR_line_MHz": 7.15}}}, "structure": {"cell": {"a": 4.551, "c": 10.526}, "sites": [["Ba", "2g", 0, 0.5, 0.2403], ["Pt", "1a", 0, 0, 0], ["Pt", "1b", 0.5, 0.5, 0], ["Pt", "2g", 0, 0.5, 0.6383], ["In", "1c", 0.5, 0.5, 0.5], ["Ga", "1d", 0, 0, 0.5], ["Ga", "2g", 0, 0.5, 0.8868]], "relaxed_in": "r²SCAN", "starting_structure": "a calculated one from the Alexandria database"}, "ground_state": {"method": "r²SCAN", "program": "dft", "energy_above_hull_meV_per_atom": 39, "magnetic_order": "none"}, "notes_on_the_results": {"notes": ["By Löwdin's projections in the DFT code, Pt1's d orbitals hold 9.07 electrons, and dxy + dx²−y² − (dxz + dyz)/2 − dz² is −0.09, with z along the axis of Vzz; Pt2's d orbitals hold 9.07 electrons, and dxy + dx²−y² − (dxz + dyz)/2 − dz² is −0.09, with z along the axis of Vzz; Pt3's d orbitals hold 9.09 electrons, and dxy + dx²−y² − (dxz + dyz)/2 − dz² is +0.02, with z along the axis of Vzz. These counts move charge from anions to cations, so they compare only between sites with like neighbours, and to about 0.03 electron. A positive imbalance makes Vzz more positive, but uneven p orbitals, which aren't counted, often outweigh it.", "The gradient at Pt1, Pt2 and Pt3 is what is left of large parts that cancel.", "At Ba, In, Ga1 and Ga2, a coarser mesh of k-points may change the gradient by up to a quarter, or by 0.04 × 10²¹ V/m² where it is small.", "We haven't compared a gradient at Pt1, Pt2 and Pt3 with measurement, so the known error doesn't cover it."]}, "run_times": {"this_property": ["r²SCAN single point with electric field gradients (10 atoms, 1,800 k-points): 97 s on 4 vCPUs (Intel Xeon).", "r²SCAN single point with electric field gradients on a coarser k-mesh as a check (10 atoms, 864 k-points): 28 s on 4 vCPUs (Intel Xeon).", "r²SCAN single point (10 atoms, 384 k-points): 44 s on 4 vCPUs (AMD EPYC).", "Together these used 11 vCPU-minutes."]}}